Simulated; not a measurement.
{"formula": "GaMoF6", "space_group": "R-3", "property": "surface energy and band edges", "of": {"face": "(0 1 -1 2)", "termination": "F, with 2 F at 1.45 Å beneath it as cut"}, "method": {"name": "r²SCAN+U (U = 2.7 eV on Mo) on a slab, with HSE06 for the band edges that are marked so", "program": "dft", "known_error": "Magnets with a gap are untested, and on ten faces of other crystals ionisation energies were on average 0.8 eV too low in r²SCAN and 0.4 eV off in HSE06, and up to 1.7 and 1.1 too low. No slab in those tests had a U."}, "notes": ["Those differ slightly, which adds to the error of any difference between the runs, and can by itself fail a check.", "The slab was started in the crystal's magnetic order, and no other was tried at the face.", "The band edges are the crystal's own, and leave out the face's states in the gap.", "The moments are sizes, for each element's outermost atoms, however deep those lie. Each is within a sphere whose radius is about 0.4 of its atom's shortest bond, so a change in that bond at the face changes the value by that alone.", "The cut isn't flat, but goes round some atoms.", "The cut breaks 7.3 Ga–F (1.89 Å) bonds per nm², for the two new faces together.", "With a U, the d or f electrons at a face may have several states, and no other was sought.", "The slab is bare and stoichiometric. A learned potential (PET-OMat) chose its cut and starting positions, from which r²SCAN+U relaxed it, with its middle held. A reconstruction may have been missed.", "The remaining notes are on the crystal's structure and ground state.", "The gap in r²SCAN+U may be too narrow, but a U on Mo or W can also open a gap in a crystal that is really a metal.", "r²SCAN+U can choose the wrong magnetic order, or give one to a crystal that really has none."], "caution": "The crystal's structure or ground state is in some doubt; see the notes after the results.", "values": {"surface_energy_J_per_m2": 0.82, "ionisation_energy_eV": 8.93, "electron_affinity_eV": 4.53, "ionisation_energy_hse06_eV": 8.67, "electron_affinity_hse06_eV": 4.33, "gap_at_face_eV": 3.11, "filled_surface_states_above_valence_top_eV": 1.01, "empty_surface_states_below_conduction_bottom_eV": 0.28, "tensile_surface_stress_averaged_over_directions_N_per_m": 0.2, "outer_atoms_move_out_from_slab_middle_A": {"F": -0.01}, "moment_within_spheres_of_topmost_atoms_μB": {"Mo": 1.52}, "their_moment_within_spheres_in_the_crystal_μB": {"Mo": 1.78}}, "structure": {"cell": {"a": 5.059, "c": 13.78}, "sites": [["Ga", "3a", 0, 0, 0], ["Mo", "3b", 0, 0, 0.5], ["F", "18f", 0.0181, 0.3748, 0.746]], "relaxed_in": "r²SCAN+U (U = 2.7 eV on Mo)", "starting_structure": "a calculated one, made by putting other elements into a structure from the Materials Project or the Crystallography Open Database and relaxing it with the learned potential PET-OMat", "slab": {"atoms": 40, "thickness_A": 18.5, "surface_cell": {"a": 5.06, "b": 5.44, "gamma": 90.0}}}, "ground_state": {"method": "r²SCAN+U", "program": "dft", "energy_above_hull_meV_per_atom": 0, "magnetic_order": "ferromagnetic", "kind_of_order_is_decided_in_this_method": false}, "notes_on_the_results": {"notes": ["The remaining notes are on the crystal's structure and ground state.", "The magnetic order is undecided, since the lowest states are too close to rank with confidence.", "The gap depends on the order: in r²SCAN+U and on the same k-points, another state, with opposed spins and no net moment, has a gap that is 0.12 eV wider."]}, "run_times": {"this_property": ["The learned potential PET-OMat, first guess at the structure, which DFT may not use (8 atoms): 7 s on 4 vCPUs (Intel Xeon).", "The learned potential PET-OMat, screening and relaxations of candidate slabs, 3 runs (at most 96 atoms): from 84 s (1 face) to 5.2 min (14 faces) on 16 vCPUs, summing to 8.7 min.", "r²SCAN+U relaxation in a fixed cell (24 atoms, 12 k-points, spin-polarised, cell with vacuum, 5 steps): 59 s on 4 vCPUs (Intel Xeon 6975P-C).", "r²SCAN+U relaxation in a fixed cell, 5 runs (spin-polarised, cell with vacuum): from 42 s (32 atoms, 12 k-points, 8 steps) to 73 s (80 atoms, 8 k-points, 4 steps) on 16 vCPUs (AMD EPYC), summing to 4.4 min.", "r²SCAN+U single point, 3 runs (spin-polarised): from 9 s (8 atoms, 112 k-points) to 55 s (24 atoms, 16 k-points, cell with vacuum) on 4 vCPUs, summing to 1.7 min.", "r²SCAN+U single point, 9 runs (spin-polarised): from 13 s (16 atoms, 72 k-points) to 65 s (80 atoms, 12 k-points, cell with vacuum) on 16 vCPUs (AMD EPYC), summing to 4.2 min.", "r²SCAN+U single point with band energies, 3 runs (spin-polarised, cell with vacuum): from 73 s (40 atoms, 16 k-points, bands at 38 k-points) to 4.2 min (80 atoms, 12 k-points, bands at 29 k-points) on 16 vCPUs (AMD EPYC), summing to 7.8 min.", "r²SCAN+U single point with band energies (8 atoms, 4×4×4 k-mesh, bands at 1 k-point, spin-polarised): 7 s on 4 vCPUs (AMD EPYC).", "HSE06 single point (8 atoms, 4×4×4 k-mesh, spin-polarised): 9 s on 16 vCPUs (AMD EPYC).", "PBEsol+U single point (8 atoms, 3×3×3 k-mesh, spin-polarised): 5 s on 4 vCPUs (AMD EPYC).", "HSE06 single point (8 atoms, 4×4×4 k-mesh, spin-polarised): 26 s on 16 vCPUs (AMD EPYC).", "HSE06 single point, 3 runs (spin-polarised, cell with vacuum): from 57 s (24 atoms, 9 k-points) to 3.3 min (48 atoms, 6 k-points) on 16 vCPUs (AMD EPYC), summing to 5.7 min.", "Together these used 8.6 vCPU-hours.", "These runs were for 3 cuts of its faces together."]}}